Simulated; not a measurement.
{"formula": "Y7Ir2S2", "space_group": "Imm2", "property": "relaxed structure and formation energy", "method": {"name": "r²SCAN", "program": "dft", "known_error": "On alloys and other crystals with few anions or none in our tests, it missed measured formation enthalpies by 0.05 eV per atom and volumes by 1.5% on average. Its competing phases and elements may have used any of our builds. Put on one zero, their energies agreed within 0.13 meV per atom in nine of ten, but about one magnetic run in fifty ended in another state."}, "notes": ["The values with spin–orbit coupling rest on a further run, with no atom moved. All the others leave it out.", "The hull is built from a list of measured and predicted phases of these elements, in the same method. Most of those were relaxed by a learned potential and then loosely by DFT, which in a few left the potential's cell as it was.", "In our tests the cohesive energies of 22 transition metals missed by 0.4 eV per atom on average, and a compound carries its elements' errors in proportion.", "The states at the Fermi level are averaged over about 0.1 eV.", "A label such as Y1 counts that element's sites, in the structure's order.", "The formation energy is relative to hcp Y (ferromagnetic in r²SCAN, unlike the real metal; the moments lower that metal by about 40 meV per Y atom), fcc Ir and orthorhombic S₈.", "Our list of phases has no other structure of this formula, so none was compared."], "values": {"formation_energy_eV_per_atom": -1.198, "energy_above_hull_meV_per_atom": 62, "cohesive_energy_eV_per_atom": 5.65, "band_gap_eV": 0.0, "states_at_fermi_level_per_eV_per_atom": 0.53, "unenhanced_sommerfeld_coefficient_mJ_per_K2_per_mol_of_atoms": 1.24, "density_g_per_cm3": 6.71, "volume_Å3_per_atom": 24.09, "magnetic_order": "none", "formation_energy_with_spin_orbit_eV_per_atom": -1.194, "band_gap_with_spin_orbit_eV": 0.0, "states_at_fermi_level_with_spin_orbit_per_eV_per_atom": 0.51, "dimensions_of_bonding": 3, "is_polar": true, "nearest_neighbours_Å": {"Y–Ir": 2.8, "Y–S": 2.88}, "neighbours": {"Y1": "3 S (2 at 2.96 and 1 at 3.21 Å), 8 Y (4 at 3.51 and 4 at 3.65 Å) and 2 Ir at 3.69 Å", "Y2": "2 Ir at 2.85 Å, 3 S (1 at 2.88 and 2 at 3.00 Å) and 6 Y at 3.38 to 3.70 Å", "Y3": "3 Ir (2 at 2.80 and 1 at 2.98 Å), 1 S at 2.97 Å and 8 Y at 3.38 to 3.55 Å", "Y4": "2 S at 2.94 Å, 3 Ir (2 at 2.96 and 1 at 3.50 Å) and 7 Y at 3.44 to 3.70 Å", "Ir": "9 Y (7 at 2.80 to 2.98 and 2 at 3.50 to 3.69 Å)", "S1": "7 Y (2 at 2.88, 4 at 2.94 and 1 at 3.21 Å)", "S2": "8 Y (2 at 2.96, 2 at 2.97 and 4 at 3.00 Å)"}, "shortest_distances_of_other_pairs_Å": {"Ir–Ir": 3.89}, "lowest_mixture_of_other_formulas": [{"formula": "Y5Ir2", "space_group": "C2/c", "share_of_atoms": 0.538, "formation_energy_eV_per_atom": -0.685, "structure_is_from": "the Materials Project"}, {"formula": "Y6IrS4", "space_group": "Cmcm", "share_of_atoms": 0.308, "formation_energy_eV_per_atom": -1.86, "structure_is_by_analogy": true}, {"formula": "Y6S5", "space_group": "C2/m", "share_of_atoms": 0.154, "formation_energy_eV_per_atom": -2.068, "structure_is_from": "Alexandria"}], "energy_above_that_mixture_meV_per_atom": 62}, "structure": {"cell": {"a": 3.892, "b": 14.951, "c": 9.107}, "sites": [["Y", "2a", 0, 0, 0], ["Y", "4d", 0, 0.1196, 0.3997], ["Y", "4d", 0, 0.3178, 0.6142], ["Y", "4d", 0, 0.3645, 0.2438], ["Ir", "4d", 0, 0.2416, 0.9161], ["S", "2a", 0, 0, 0.6479], ["S", "2b", 0, 0.5, 0.7442]], "relaxed_in": "r²SCAN", "before_relaxation": {"source": "a calculated one from the Open Quantum Materials Database", "space_group": "Imm2", "cell": {"a": 3.896, "b": 14.946, "c": 9.127}, "sites": [["Y", "2a", 0, 0, 0], ["Y", "4d", 0, 0.1189, 0.4106], ["Y", "4d", 0, 0.3198, 0.6235], ["Y", "4d", 0, 0.3634, 0.25], ["Ir", "4d", 0, 0.2403, 0.9239], ["S", "2a", 0, 0, 0.6595], ["S", "2b", 0, 0.5, 0.7518]]}}, "notes_on_the_results": {"notes": ["DFT reaches this structure both by itself and after a learned potential has taken the relaxation's first steps. No distortion of lower symmetry was looked for, except any that an order of spins or orbitals brings, so the crystal may be unstable against one.", "Through its 1 to 3 S, each Y shares a face with 0 to 1 Y, edges with 0 to 2 Y, and corners with 7 to 16 Y (Y–S–Y 69 to 145°). That count leaves out Ir.", "No lower state came from starting with parallel spins."]}, "run_times": {"relaxation_and_ground_state": ["The learned potential PET-MAD, first guess at the structure, which DFT may not use (11 atoms): 13 s on 4 vCPUs (AMD EPYC).", "r²SCAN single point, 5 runs (11 atoms): from 24 s (135 k-points, light settings) to 2.6 min (40 k-points, spin-polarised) on 4 vCPUs (Intel Xeon), summing to 5.9 min.", "r²SCAN single point (11 atoms, 400 k-points): 8 s on 16 vCPUs (AMD EPYC).", "r²SCAN relaxation, 2 runs (11 atoms): 9 s (81 k-points, 5 steps) and 22 s (144 k-points, 7 steps) on 16 vCPUs.", "r²SCAN single point with band energies (11 atoms, 216 k-points, bands at 160 k-points): 26 s on 16 vCPUs (Intel Xeon).", "r²SCAN single point with density of states (11 atoms, 96 k-points, 768-point k-mesh for the density of states): 12 s on 16 vCPUs (AMD EPYC).", "r²SCAN+SOC single point with density of states (11 atoms, 96 k-points, 768-point k-mesh for the density of states): 75 s on 16 vCPUs (Intel Xeon).", "Together these used 65 vCPU-minutes."]}}